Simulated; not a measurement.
{"formula": "Ga3AlP4", "space_group": "I-42m", "property": "point defect", "of": {"defect": "P on Ga's site", "site": ["Ga", "2a", 0, 0, 0]}, "method": {"name": "r²SCAN supercell at one k-point, searched from several starting structures in PBEsol, corrected for its size, and set against HSE06's band edges", "program": "VASP 6.6.1, with our DFT code for the band edges and the permittivity, and pydefect 0.10.1 for the correction", "known_error": "This sort of defect wasn't checked systematically, but donors' levels deeper than 0.1 eV were 0.4 eV from measured ones on average, and anion vacancies' 0.6 eV; formation energies were 0.5 eV off for Schottky and Frenkel pairs, nearly all in halides, and a like calculation of neutral oxygen vacancies was 0.8 eV off."}, "notes": ["The remaining notes are on the crystal's structure and ground state.", "The gap in r²SCAN is typically 20 to 30% too narrow, by our tests."], "caution": "Some of these results are doubtful; see the notes after them.", "structure": {"cell": {"a": 5.459, "c": 10.918}, "sites": [["Ga", "2a", 0, 0, 0], ["Ga", "4d", 0, 0.5, 0.25], ["Al", "2b", 0, 0, 0.5], ["P", "8i", 0.2503, 0.2503, 0.375]], "relaxed_in": "r²SCAN", "starting_structure": "a calculated one from the Alexandria database"}, "values": {"host_band_gap_eV": 2.29, "stable_charges": [2, 1, 0, -1], "transition_levels": [{"charges": "+2/+1", "above_valence_band_eV": 1.02, "below_conduction_band_eV": 1.27}, {"charges": "+1/0", "above_valence_band_eV": 1.34, "below_conduction_band_eV": 0.94}, {"charges": "0/-1", "above_valence_band_eV": 2.0, "below_conduction_band_eV": 0.29}], "formation_energy_with_fermi_level_at_valence_band_top_eV": {"+2": -0.35, "+1": 0.67, "0": 2.02, "-1": 4.02, "-2": 6.36, "-3": 9.4}, "formation_energy_with_fermi_level_in_mid_gap_eV": 1.82, "growth_for_these_energies": {"favours_the_defect": "most", "chemical_potentials_from_elements_at_0_K_eV": {"P": 0.0, "Ga": -1.05}, "in_equilibrium_with": ["elemental P", "solid GaP from the Materials Project"]}, "opposite_growth": {"chemical_potentials_from_elements_at_0_K_eV": {"P": -1.05, "Ga": 0.0}, "in_equilibrium_with": ["elemental Ga", "solid GaP from the Materials Project"], "adds_to_formation_energy_eV": 2.1}, "unpaired_electrons": {"+2": 0, "+1": 1, "0": 0, "-1": 1}, "capture_of_a_carrier": {"charge_before": 2, "captures": "electron", "zero_phonon_line_eV": 1.27, "relaxation_energy_eV": 0.31, "mean_phonon_energy_meV": 37, "huang_rhys_factor": 8.5, "classical_barrier_to_nonradiative_capture_eV": 0.73, "emission_peak_if_radiative_eV": 0.96, "emission_width_at_300_K_eV": 0.32}}, "ground_state": {"method": "r²SCAN", "program": "our DFT code", "energy_above_hull_meV_per_atom": 3, "magnetic_order": "none"}, "notes_on_the_results": {"notes": ["Charges from +2 to −4 were calculated, in a supercell of 48 atoms whose images lie 10.2 Å apart. There, at one mean-value k-point, away from Γ, VASP relaxed 30 defect structures with PBEsol, and then, with r²SCAN, the best at each charge that the defect held. A relaxation stops, often at its first step in the second functional, once it is predicted to gain under 4 meV more in the first or 8 meV in the second, and that gain is counted. One that runs out of steps may have up to 50 meV left. The size correction (after Kumagai and Oba) uses a static permittivity of 10.9. Of two sites it is on the one that is lowest at a charge of +2, by 0.02 eV in PBEsol. Its other charges were started only there, and on another site its levels may differ.", "Aligned by the mean electrostatic potential, HSE06's valence-band top lies 0.27 eV below r²SCAN's, and its conduction-band bottom 0.12 eV above r²SCAN's, whose gap is 1.89 eV with the supercell's settings. Unless it is said below, a deep level stays put while those edges move, so its depth changes by that edge's shift.", "At a charge of +2, it has 4 P at 2.24 Å, where Ga had 4 P at 2.36 Å. At a charge of +1, with one unpaired electron and 76% of the atoms' spin on four P, it has 4 P at 2.29 to 2.36 Å, where Ga had 4 P at 2.36 Å. At a charge of 0, it has 3 P at 2.23 Å, where Ga had 4 P at 2.36 Å (of which 1 P is now 3.49 Å away), and lies 1.2 Å off the site. At a charge of −1, with one unpaired electron and 66% of the atoms' spin on two P, it has 3 P at 2.21 to 2.45 Å, where Ga had 4 P at 2.36 Å (of which 1 P is now 3.41 Å away), and lies 1.2 Å off the site.", "These energies put the crystal 3 meV per atom above its competing phases of other formulas, which is within the functional's error, so it is taken as level with them, which narrows the chemical potentials' range or fixes them.", "At a charge of +2 the defect can capture an electron from the conduction-band bottom, which frees 1.27 eV. The atoms then move, by 1.7 amu^½ Å in mass-weighted distance, and give 0.31 eV to phonons, so the emission peaks at 0.96 eV. Of that relaxation, 0.05 eV is the correction for the cell's size, mostly for the ions' polarisation beyond it. The motion and its forces are only those within the cell. By the forces that set off that motion, the phonons' mean energy is 37 meV, and so the Huang–Rhys factor is 8.5. That makes the band 0.25 eV wide at half its height in the cold, and 0.32 eV at 300 K. The two states' parabolas cross 0.73 eV up, which is the classical barrier to capture without light. Any error in HSE06's gap passes into these energies. Stiff modes rule the phonons' mean energy, so the Huang–Rhys factor is a lower bound. In our tests in GaN, this method's emission peaks were 0.15 to 0.9 eV too low.", "With the Fermi level at the valence-band top, the formation energy is 12.60 eV at a charge of −4. By these runs that charge is never stable, and in a larger cell the defect may not keep it.", "With the Fermi level less than 0.17 eV above the valence-band top its energy is below zero, so it would form until it had pushed the Fermi level back.", "The size correction reaches 1.5 eV, so the energy at a charge of −3 is less sure. Only the nearest neighbours are listed, so longer bonds may be left out."]}, "run_times": {"this_property": ["Our DFT code, r²SCAN single point (8 atoms, 75 k-points): 3 s on 4 vCPUs (AMD EPYC 9R45).", "Our DFT code, HSE06 single point with band energies (8 atoms, 75 k-points, bands at 3 k-points): 34 s on 16 vCPUs (AMD EPYC).", "Our DFT code, r²SCAN single point with band energies (8 atoms, 147 k-points, bands at 4 k-points): 13 s on 4 vCPUs (Intel Xeon Platinum 8259CL).", "Our DFT code, r²SCAN DFPT Γ-point phonons, permittivity and Born charges with their ground state (8 atoms, 5×5×5 k-mesh, further k-points of its own for the field's response): 97 s on 4 vCPUs (Intel Xeon Platinum 8259CL).", "pydefect, finite-size charge corrections, 33 runs: 2 to 3 s each on 4 vCPUs (AMD EPYC), summing to 72 s.", "Its runs, timed or not, include those on the perfect crystal, and any on an element, but not those behind its hull of competing phases."]}}